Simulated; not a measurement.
{"material": "amorphous Y₂O₃ on monolayer WSe₂", "family": "amorphous insulators on monolayer channels", "design": {"channel": "WSe2", "host": "Y", "guest": null, "share": 0.2, "nitrogen": 0}, "what": "one periodic stack of amorphous Y₂O₃ and monolayer WSe₂, with two interfaces", "formula": "W12Y46H8O73Se24", "method": "A stack is periodic, with one perfect trigonal prismatic sheet of 12 formula units between the two faces of a film of the insulator. The film was melted and quenched alone by the learned potential PET-MAD, with every mass set to 25 u, and four hydrogens on each face, which extra anions balance (two H₂O in an oxide). Restraints kept it within 21 Å, the anions apart, and each hydrogen on an anion near its face. That potential, with D3's dispersion, laid the sheet on the film and set the stack's height. Then r²SCAN+rVV10 relaxed its atoms for up to about eight steps at Γ, and r²SCAN at one other k-point lined up the sheet and the film's middle by the potentials at their atoms. The insulator's edges are medians over 6 cells of the glass alone, which PET-MAD quenched and r²SCAN relaxed. They are from PBE0 with 1/ε∞ of exact exchange, in one snapshot of PET-MAD's zero-point and 300 K vibrations. The sheet is cut from the 2H crystal, as r²SCAN+rVV10 relaxes that. Its edges are the free sheet's in HSE06, each moved as spin–orbit coupling moves r²SCAN's. The code is our DFT code, but for the crystal, the spin–orbit shifts and the glass's ε∞, which are VASP's.", "check_against_measurements": {"summary": "This method failed its check, against 20 barriers for holes by photoemission on MoS₂ and WS₂ of one or more layers. A change of insulator was 1.31 eV off (root mean square), where 0.5 was allowed and predicting no change gives 1.28. The values were 1.0 eV off, and the worst, one each of TiO₂ and ZnO, 2.5 eV. Three changes of channel on silica were 0.95 eV off, against 0.57. Six conduction edges by internal photoemission were from 0.4 eV too low to 1.4 eV too high. These figures are from before hydrogen was tethered to the anions in the melt. The channel's gap, which the barrier for electrons subtracts, is unchecked, as are the density, the permittivity and the bonds.", "properties": {}}, "caveats": ["The barriers rest on the dipoles of the film's faces, which the potential and the assumed amount of hydrogen set, and the standard errors leave that out. The potential feels no long-range field, and nothing keeps a film unpolarised. So a stack's barriers are for the film's middle, between faces whose own can differ by 2 eV. An insulator that is grown on a sheet may meet it quite differently, and its screening of the sheet's gap isn't included.", "A stack has a gap if r²SCAN gives it over 0.3 eV at its one k-point. The others are averaged in, and the mean is unsound if they are the majority.", "By our own rule, a cell is partly crystallised if its cations' strongest Bragg peak is over half a perfect crystal's. Glassy ones have 0.15 to 0.4 of it, and some lie between.", "The hybrid's gaps of these glasses can miss those of real films by about 2 eV either way. Silica's is 9.9 eV against a measured 8.9 (Afanas'ev and Stesmans, 2000).", "The quick quench leaves defects in some films, such as molecules of water, or silicon with under four anions."], "this_stack": {"electron_barrier_ev": 2.938, "hole_barrier_ev": 0.764, "r2scan_gap_at_one_k_point_ev": 1.265}, "mean_of_all_stacks": {"electron_barrier_ev": 2.55, "hole_barrier_ev": 1.151, "percent_with_a_gap": 100.0}, "partly_crystallised": false, "strongest_bragg_peak_of_the_cations": 0.463, "closest_pair_across_without_hydrogen": {"atoms": "Se–O", "angstrom": 3.12}, "hydrogens_on_no_anion": 0, "quench_ps": 14.7, "structure_from_learned_potential": {"lattice_angstrom": [[11.424, 0.0, 0.0], [-5.712, 9.894, 0.0], [0.0, 0.0, 23.685]], "sites_fractional": [["W", 0.1722, 0.6891, 0.0625], ["Se", 0.8416, 0.3566, 0.9915], ["Se", 0.8375, 0.3549, 0.1324], ["W", 0.3373, 0.022, 0.0603], ["Se", 0.0067, 0.689, 0.9923], ["Se", 0.0051, 0.6887, 0.1327], ["W", 0.1731, 0.1887, 0.0624], ["Se", 0.8397, 0.8564, 0.992], ["Se", 0.8387, 0.8556, 0.1323], ["W", 0.3392, 0.5219, 0.0616], ["Se", 0.0071, 0.1905, 0.9931], ["Se", 0.0056, 0.1882, 0.1329], ["W", 0.5073, 0.8587, 0.0602], ["Se", 0.1725, 0.5228, 0.9928], ["Se", 0.174, 0.5232, 0.1327], ["W", 0.5052, 0.3556, 0.0602], ["Se", 0.1702, 0.0221, 0.9909], ["Se", 0.1733, 0.0223, 0.1324], ["W", 0.6738, 0.6895, 0.061], ["Se", 0.3376, 0.3553, 0.9912], ["Se", 0.3404, 0.3554, 0.1317], ["W", 0.8388, 0.0224, 0.062], ["Se", 0.5059, 0.6888, 0.9908], ["Se", 0.5078, 0.6934, 0.1289], ["W", 0.674, 0.1891, 0.0604], ["Se", 0.3379, 0.8548, 0.9912], ["Se", 0.3399, 0.8576, 0.1306], ["W", 0.8399, 0.5219, 0.0618], ["Se", 0.5056, 0.1886, 0.99], ["Se", 0.5054, 0.1877, 0.1284], ["W", 0.0059, 0.856, 0.0623], ["Se", 0.6742, 0.5227, 0.9903], ["Se", 0.6713, 0.521, 0.1306], ["W", 0.0059, 0.3564, 0.0631], ["Se", 0.6748, 0.0232, 0.99], ["Se", 0.6721, 0.0232, 0.1314], ["O", 0.7221, 0.3273, 0.5467], ["O", 0.3775, 0.647, 0.7899], ["O", 0.1036, 0.4295, 0.2912], ["Y", 0.3439, 0.3069, 0.4607], ["O", 0.5203, 0.527, 0.4574], ["Y", 0.3701, 0.9758, 0.6707], ["O", 0.1603, 0.0578, 0.8034], ["Y", 0.9691, 0.175, 0.3009], ["Y", 0.8174, 0.5541, 0.5659], ["O", 0.0103, 0.6146, 0.7956], ["O", 0.7029, 0.2905, 0.3726], ["Y", 0.7413, 0.7149, 0.4675], ["O", 0.2717, 0.1279, 0.4026], ["O", 0.7947, 0.0377, 0.6058], ["O", 0.73, 0.0049, 0.3142], ["Y", 0.4537, 0.5574, 0.5495], ["Y", 0.3695, 0.2922, 0.6543], ["Y", 0.04, 0.2829, 0.7092], ["Y", 0.2829, 0.8017, 0.3306], ["Y", 0.8234, 0.8713, 0.8062], ["O", 0.9226, 0.7722, 0.5276], ["O", 0.3842, 0.3372, 0.5584], ["Y", 0.6566, 0.2953, 0.7119], ["Y", 0.5051, 0.2059, 0.5627], ["O", 0.0642, 0.6681, 0.35], ["Y", 0.3061, 0.4391, 0.3115], ["O", 0.2625, 0.5365, 0.501], ["O", 0.5933, 0.1324, 0.6375], ["Y", 0.6774, 0.6022, 0.6909], ["O", 0.4749, 0.8849, 0.7187], ["O", 0.8994, 0.2362, 0.5175], ["O", 0.0807, 0.6462, 0.5336], ["O", 0.6274, 0.3294, 0.8062], ["O", 0.8354, 0.2668, 0.2733], ["O", 0.3094, 0.0826, 0.6109], ["O", 0.921, 0.4862, 0.6287], ["O", 0.5169, 0.2393, 0.2601], ["O", 0.4905, 0.4191, 0.3337], ["O", 0.3844, 0.6685, 0.3336], ["O", 0.6411, 0.778, 0.392], ["O", 0.938, 0.2298, 0.3845], ["O", 0.0588, 0.3708, 0.8711], ["Y", 0.81, 0.8368, 0.5956], ["O", 0.4709, 0.5613, 0.2461], ["Y", 0.0731, 0.9969, 0.7073], ["O", 0.6501, 0.7815, 0.6705], ["O", 0.7887, 0.5357, 0.3245], ["O", 0.654, 0.6266, 0.7931], ["O", 0.8189, 0.2299, 0.7053], ["Y", 0.7891, 0.5465, 0.816], ["O", 0.7868, 0.533, 0.4651], ["O", 0.0224, 0.9814, 0.6101], ["O", 0.4246, 0.1794, 0.7207], ["O", 0.3532, 0.6313, 0.6058], ["O", 0.6534, 0.0672, 0.445], ["O", 0.1805, 0.3631, 0.7814], ["Y", 0.0658, 0.9979, 0.4369], ["Y", 0.1239, 0.8773, 0.5687], ["Y", 0.2939, 0.1187, 0.311], ["Y", 0.7095, 0.9965, 0.703], ["Y", 0.1285, 0.5431, 0.6049], ["O", 0.522, 0.7697, 0.5096], ["O", 0.8754, 0.7052, 0.6411], ["Y", 0.9188, 0.4358, 0.3366], ["Y", 0.0225, 0.6723, 0.447], ["O", 0.9321, 0.7993, 0.7548], ["O", 0.9164, 0.7633, 0.8659], ["Y", 0.1516, 0.5391, 0.8049], ["O", 0.9271, 0.0387, 0.8716], ["Y", 0.4299, 0.4907, 0.7951], ["Y", 0.6558, 0.9832, 0.5266], ["Y", 0.5993, 0.7854, 0.2989], ["Y", 0.0851, 0.3605, 0.4527], ["O", 0.19, 0.9177, 0.4804], ["Y", 0.4078, 0.1778, 0.8124], ["Y", 0.6324, 0.4288, 0.398], ["O", 0.4784, 0.8956, 0.2617], ["O", 0.6016, 0.3985, 0.6431], ["Y", 0.7733, 0.2916, 0.4612], ["Y", 0.4061, 0.6733, 0.6916], ["O", 0.2678, 0.4172, 0.4018], ["Y", 0.6341, 0.5038, 0.2647], ["O", 0.4612, 0.9923, 0.5301], ["Y", 0.3214, 0.7644, 0.5264], ["O", 0.4222, 0.0221, 0.3484], ["Y", 0.4187, 0.6485, 0.4234], ["O", 0.1628, 0.909, 0.2941], ["O", 0.8234, 0.9395, 0.4924], ["O", 0.9149, 0.0428, 0.7351], ["O", 0.2408, 0.7234, 0.8613], ["Y", 0.1306, 0.847, 0.8149], ["Y", 0.787, 0.0031, 0.4026], ["O", 0.3638, 0.9785, 0.8286], ["O", 0.669, 0.9298, 0.7976], ["Y", 0.999, 0.6511, 0.7013], ["Y", 0.82, 0.2628, 0.6081], ["Y", 0.9444, 0.7794, 0.3202], ["Y", 0.4045, 0.0273, 0.4394], ["O", 0.164, 0.2075, 0.6779], ["O", 0.9722, 0.4601, 0.4296], ["O", 0.318, 0.7876, 0.4295], ["O", 0.1783, 0.869, 0.7223], ["O", 0.0437, 0.3245, 0.6174], ["O", 0.968, 0.0043, 0.3562], ["O", 0.7486, 0.7258, 0.2724], ["Y", 0.1332, 0.2155, 0.8473], ["Y", 0.0199, 0.1537, 0.5683], ["O", 0.3541, 0.3194, 0.8521], ["Y", 0.4611, 0.8615, 0.8124], ["O", 0.5097, 0.2485, 0.466], ["O", 0.9254, 0.7831, 0.4108], ["O", 0.4445, 0.4953, 0.703], ["O", 0.6679, 0.6358, 0.5615], ["O", 0.7893, 0.5118, 0.7287], ["O", 0.1528, 0.551, 0.7045], ["O", 0.1871, 0.2284, 0.2848], ["O", 0.1253, 0.1905, 0.4871], ["Y", 0.6314, 0.1305, 0.3038], ["O", 0.2384, 0.7946, 0.6155], ["H", 0.4497, 0.5793, 0.2089], ["H", 0.0824, 0.4352, 0.2522], ["H", 0.5049, 0.2127, 0.2208], ["H", 0.4531, 0.8856, 0.2225], ["H", 0.0191, 0.378, 0.9057], ["H", 0.2436, 0.7344, 0.9016], ["H", 0.9141, 0.7766, 0.906], ["H", 0.8636, 0.0684, 0.8819]]}, "structure_after_r2scan": {"lattice_angstrom": [[11.424, 0.0, 0.0], [-5.712, 9.894, 0.0], [0.0, 0.0, 23.685]], "sites_fractional": [["W", 0.1991, 0.7168, 0.0592], ["Se", 0.8671, 0.3857, 0.9882], ["Se", 0.8643, 0.3833, 0.1299], ["W", 0.3635, 0.0507, 0.0573], ["Se", 0.033, 0.7175, 0.989], ["Se", 0.0322, 0.7173, 0.13], ["W", 0.199, 0.2173, 0.0588], ["Se", 0.8647, 0.8842, 0.9894], ["Se", 0.8657, 0.8845, 0.1306], ["W", 0.365, 0.5503, 0.0594], ["Se", 0.0318, 0.2178, 0.9894], ["Se", 0.0324, 0.2173, 0.1301], ["W", 0.5331, 0.8867, 0.058], ["Se", 0.1989, 0.5498, 0.9888], ["Se", 0.1993, 0.5512, 0.1305], ["W", 0.531, 0.3845, 0.0577], ["Se", 0.1963, 0.0503, 0.9873], ["Se", 0.1995, 0.0514, 0.1296], ["W", 0.6997, 0.7183, 0.0595], ["Se", 0.3644, 0.385, 0.9878], ["Se", 0.3648, 0.382, 0.1293], ["W", 0.8649, 0.0505, 0.0594], ["Se", 0.5323, 0.7173, 0.9885], ["Se", 0.5335, 0.7217, 0.1284], ["W", 0.7002, 0.2178, 0.0577], ["Se", 0.365, 0.8839, 0.9878], ["Se", 0.3655, 0.8862, 0.1281], ["W", 0.8656, 0.5504, 0.0591], ["Se", 0.532, 0.2179, 0.9869], ["Se", 0.532, 0.2167, 0.1263], ["W", 0.032, 0.8846, 0.0595], ["Se", 0.6995, 0.5521, 0.9882], ["Se", 0.6976, 0.5493, 0.1292], ["W", 0.0323, 0.385, 0.0597], ["Se", 0.7006, 0.0515, 0.9873], ["Se", 0.6984, 0.0522, 0.1295], ["O", 0.7126, 0.3151, 0.548], ["O", 0.3735, 0.6411, 0.7893], ["O", 0.0949, 0.4215, 0.2909], ["Y", 0.3351, 0.2971, 0.4616], ["O", 0.5126, 0.5158, 0.4583], ["Y", 0.3639, 0.9686, 0.6718], ["O", 0.1548, 0.0525, 0.8015], ["Y", 0.9621, 0.1635, 0.3042], ["Y", 0.7978, 0.539, 0.5691], ["O", 0.0063, 0.6119, 0.7977], ["O", 0.696, 0.2816, 0.3733], ["Y", 0.7325, 0.7042, 0.469], ["O", 0.2637, 0.1178, 0.4037], ["O", 0.7937, 0.0316, 0.6083], ["O", 0.7238, 0.996, 0.3159], ["Y", 0.444, 0.548, 0.5502], ["Y", 0.3638, 0.2854, 0.655], ["Y", 0.0364, 0.2829, 0.7084], ["Y", 0.2741, 0.7898, 0.3331], ["Y", 0.8155, 0.8643, 0.8052], ["O", 0.9143, 0.7562, 0.5289], ["O", 0.3759, 0.3275, 0.5596], ["Y", 0.6508, 0.2897, 0.7126], ["Y", 0.4966, 0.1944, 0.5634], ["O", 0.0559, 0.6584, 0.3529], ["Y", 0.2964, 0.4303, 0.3115], ["O", 0.2592, 0.5271, 0.5006], ["O", 0.588, 0.1242, 0.6404], ["Y", 0.6727, 0.5969, 0.6932], ["O", 0.4711, 0.8803, 0.7196], ["O", 0.8894, 0.2225, 0.5189], ["O", 0.0853, 0.6419, 0.5333], ["O", 0.6185, 0.3262, 0.8078], ["O", 0.8293, 0.2584, 0.2734], ["O", 0.303, 0.0751, 0.6128], ["O", 0.9132, 0.4807, 0.6291], ["O", 0.5075, 0.2303, 0.2612], ["O", 0.4844, 0.4164, 0.3345], ["O", 0.3766, 0.6583, 0.3336], ["O", 0.6344, 0.7667, 0.3923], ["O", 0.9295, 0.2189, 0.3867], ["O", 0.0406, 0.3565, 0.8658], ["Y", 0.8035, 0.8292, 0.596], ["O", 0.4623, 0.552, 0.2437], ["Y", 0.0663, 0.9912, 0.7067], ["O", 0.6464, 0.7773, 0.6741], ["O", 0.7799, 0.5272, 0.3262], ["O", 0.6491, 0.6221, 0.7946], ["O", 0.8157, 0.2268, 0.7061], ["Y", 0.7848, 0.5421, 0.8168], ["O", 0.7764, 0.5199, 0.4668], ["O", 0.0158, 0.9685, 0.6106], ["O", 0.418, 0.1743, 0.7218], ["O", 0.3484, 0.6247, 0.6076], ["O", 0.6449, 0.0558, 0.4456], ["O", 0.1823, 0.3595, 0.7793], ["Y", 0.0589, 0.9882, 0.4395], ["Y", 0.1157, 0.8637, 0.5698], ["Y", 0.2837, 0.1064, 0.3123], ["Y", 0.7055, 0.9953, 0.7039], ["Y", 0.1241, 0.5421, 0.607], ["O", 0.5169, 0.7616, 0.5097], ["O", 0.8653, 0.6959, 0.6426], ["Y", 0.9118, 0.4276, 0.3386], ["Y", 0.0098, 0.6592, 0.4497], ["O", 0.9243, 0.7923, 0.7541], ["O", 0.9108, 0.7603, 0.8661], ["Y", 0.1465, 0.5334, 0.8036], ["O", 0.9169, 0.0312, 0.8731], ["Y", 0.4242, 0.4836, 0.7972], ["Y", 0.6519, 0.976, 0.5278], ["Y", 0.5931, 0.7772, 0.3003], ["Y", 0.0772, 0.3503, 0.4554], ["O", 0.185, 0.9099, 0.482], ["Y", 0.3997, 0.1717, 0.8135], ["Y", 0.6235, 0.419, 0.3997], ["O", 0.476, 0.8875, 0.2617], ["O", 0.5975, 0.3926, 0.6433], ["Y", 0.7649, 0.2808, 0.4625], ["Y", 0.4105, 0.6703, 0.6924], ["O", 0.258, 0.4053, 0.4017], ["Y", 0.6256, 0.4952, 0.2668], ["O", 0.4566, 0.9846, 0.5319], ["Y", 0.3173, 0.7575, 0.5255], ["O", 0.4135, 0.0124, 0.3486], ["Y", 0.4119, 0.637, 0.4235], ["O", 0.1531, 0.8975, 0.2951], ["O", 0.8145, 0.9264, 0.4936], ["O", 0.9135, 0.0423, 0.7382], ["O", 0.2453, 0.7139, 0.8623], ["Y", 0.1241, 0.8425, 0.814], ["Y", 0.7794, 0.9917, 0.4044], ["O", 0.3558, 0.9729, 0.8317], ["O", 0.6637, 0.9266, 0.7994], ["Y", 0.9922, 0.6455, 0.7018], ["Y", 0.8161, 0.2562, 0.6081], ["Y", 0.9357, 0.7708, 0.3228], ["Y", 0.3984, 0.0188, 0.4398], ["O", 0.1511, 0.1994, 0.6706], ["O", 0.9632, 0.4486, 0.4314], ["O", 0.3164, 0.7812, 0.4293], ["O", 0.1719, 0.8644, 0.7234], ["O", 0.0385, 0.3238, 0.6171], ["O", 0.9608, 0.9935, 0.3576], ["O", 0.7415, 0.7176, 0.2719], ["Y", 0.1208, 0.2055, 0.8425], ["Y", 0.0247, 0.1503, 0.5737], ["O", 0.3398, 0.309, 0.8552], ["Y", 0.455, 0.8563, 0.8122], ["O", 0.503, 0.2395, 0.4668], ["O", 0.9165, 0.7737, 0.4133], ["O", 0.4407, 0.4877, 0.7048], ["O", 0.6578, 0.6285, 0.5631], ["O", 0.7844, 0.5052, 0.7303], ["O", 0.1398, 0.54, 0.7068], ["O", 0.1791, 0.2183, 0.2845], ["O", 0.1177, 0.1805, 0.4892], ["Y", 0.6248, 0.1217, 0.3063], ["O", 0.2288, 0.7847, 0.6193], ["H", 0.4388, 0.5813, 0.2097], ["H", 0.0533, 0.4068, 0.2542], ["H", 0.4968, 0.2019, 0.2223], ["H", 0.4449, 0.8786, 0.2234], ["H", 0.9761, 0.3491, 0.8936], ["H", 0.2295, 0.7361, 0.8996], ["H", 0.9085, 0.7843, 0.9048], ["H", 0.8525, 0.0623, 0.8762]]}, "definitions": "The barrier for holes is the channel's valence edge less the insulator's, and that for electrons is the insulator's conduction edge less the channel's. By our own rule, the glass's valence edge passes over one filled level for every 20 anions, which in oxides usually puts it 0.2 to 0.7 eV under the highest, and with nitrogen can put it further. Its conduction edge passes over up to as many empty levels that are spread over fewer than ten atoms.", "run_times": ["r²SCAN and HSE06 on the channel in our DFT code, 2 runs (3 to 12 atoms): 24 to 45 s each on 16 vCPUs (AMD EPYC, Intel Xeon).", "melt, quench and vibrations of the glass with PET-MAD, 6 runs (100 atoms): 794 to 1,457 s each on 4 vCPUs (AMD EPYC, Intel Xeon).", "r²SCAN relaxation of the glass in our DFT code, 6 runs (100 atoms): 71 to 793 s each on 16 vCPUs (AMD EPYC, Intel Xeon).", "levels of the glass in our DFT code, once with HSE06 and twice with dielectric-dependent PBE0, 6 runs (100 atoms): 268 to 374 s each on 16 vCPUs (AMD EPYC, Intel Xeon).", "melt and quench of the film with PET-MAD, 16 runs (127 atoms): 957 to 2,877 s each on 4 vCPUs (AMD EPYC, Intel Xeon).", "relaxation of the sheet on the film with PET-MAD and D3, 16 runs (163 atoms): 288 to 677 s each on 4 vCPUs (AMD EPYC).", "r²SCAN+rVV10 relaxation of the stack in our DFT code, 16 runs (163 atoms): 70 to 214 s each on 16 vCPUs (AMD EPYC, Intel Xeon)."]}